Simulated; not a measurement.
{"formula": "InAl7N8", "space_group": "Cm", "property": "point defect", "of": {"defect": "N on Al's site", "site": ["Al", "4b", 0.3372, 0.2498, 0.1753]}, "method": {"name": "HSE06 supercell at one k-point, with the atoms relaxed from where r²SCAN left them after a search in PBEsol, and corrected for its size, with r²SCAN's changes of energy in a larger supercell of 128 atoms", "program": "VASP 6.6.1, with our DFT code for the band gap and the permittivities, and pydefect 0.10.1 for the correction", "known_error": "This sort of defect wasn't checked systematically, but donors' levels deeper than 0.1 eV were 0.3 eV from measured ones on average, and anion vacancies' 0.5 eV; those tests had no larger supercell and no relaxation in the hybrid."}, "notes": ["Only the nearest neighbours are listed, so longer bonds may be left out. An element's sites are numbered in the order in which the structure lists them.", "The remaining notes are on the crystal's structure and ground state.", "The gap in r²SCAN is typically 20 to 30% too narrow, by our tests."], "caution": "Some of these results are doubtful; see the notes after them.", "structure": {"cell": {"a": 10.17, "b": 6.314, "c": 7.463, "beta": 132.77}, "sites": [["In", "2a", 0, 0, 0], ["Al", "2a", 0.0872, 0, 0.6678], ["Al", "2a", 0.5007, 0, 0.0077], ["Al", "2a", 0.5767, 0, 0.6676], ["Al", "4b", 0.2497, 0.2528, 0.5039], ["Al", "4b", 0.3372, 0.2498, 0.1753], ["N", "2a", 0.2086, 0, 0.0022], ["N", "2a", 0.277, 0, 0.6696], ["N", "2a", 0.6919, 0, 0.0059], ["N", "2a", 0.7505, 0, 0.6437], ["N", "4b", 0.0273, 0.2674, 0.1858], ["N", "4b", 0.4389, 0.2528, 0.5055]], "relaxed_in": "r²SCAN", "starting_structure": "an ordered model of a disordered alloy, made by putting other elements into a structure from the Materials Project or the Crystallography Open Database and relaxing it with the learned potential PET-OMat"}, "values": {"host_band_gap_eV": 4.55, "stable_charges": [2, 1, 0, -1, -2], "further_charges_may_be_stable": true, "transition_levels": [{"charges": "+2/+1", "above_valence_band_eV": 0.96, "below_conduction_band_eV": 3.59}, {"charges": "+1/0", "above_valence_band_eV": 1.83, "below_conduction_band_eV": 2.72}, {"charges": "0/-1", "above_valence_band_eV": 2.45, "below_conduction_band_eV": 2.1}, {"charges": "-1/-2", "above_valence_band_eV": 3.96, "below_conduction_band_eV": 0.59}], "capture_of_a_carrier": {"charge_before": -1, "captures": "hole", "zero_phonon_line_eV": 2.45, "relaxation_energy_eV": 1.02, "mean_phonon_energy_meV": 78, "huang_rhys_factor": 13.1, "classical_barrier_to_nonradiative_capture_eV": 0.5, "emission_peak_if_radiative_eV": 1.43, "emission_width_at_300_K_eV": 0.7}}, "ground_state": {"method": "r²SCAN", "program": "our DFT code", "energy_above_hull_meV_per_atom": 46, "magnetic_order": "none"}, "notes_on_the_results": {"notes": ["Charges from +2 to −2 were calculated, in a supercell of 64 atoms whose images lie 9.8 Å apart. There, at one mean-value k-point, away from Γ, VASP relaxed 95 defect structures with PBEsol, and then, with r²SCAN, the best at each charge that the defect held. A relaxation stops, often at its first step in the second functional, once it is predicted to gain under 4 meV more in the first or 8 meV in the second, and that gain is counted. One that runs out of steps may have up to 50 meV left. The size correction (after Kumagai and Oba) uses a static permittivity of 8.2 to 9.5 by axis. Each of three sites of Al had its own search through the charges. The numbers here are for the site Al5, on which the defect costs least in r²SCAN, to within 0.05 eV, at a charge of 0. Of the five sites that Al has, only three were calculated.", "VASP then relaxed the perfect cell and five of the defect's structures in HSE06, on the same lattice. The perfect cell's atoms moved by up to 0.01 Å, which gained 0.01 eV, and the defect's structures were given the same moves beforehand. The valence-band top is the perfect cell's highest level, moved by r²SCAN's step from its k-point to the true top. The gap of 4.55 eV is HSE06's by our DFT code on r²SCAN's structure, plus the 0.02 eV by which relaxing widened it at the cell's k-point.", "With r²SCAN, VASP also relaxed the states that are stable or nearly so in a larger supercell, of 128 atoms whose images lie 12.0 Å apart, and corrected them likewise. That changed their energies by −0.51 eV at +2, +0.06 eV at +1, +0.11 eV at 0, +0.14 eV at −1 and +0.22 eV at −2. HSE06 wasn't run in that cell, and its energies at those charges are given the same changes. A still larger cell might move a level by up to as much again, either way.", "As the Fermi level rises through the gap, the defect's charge seems to go from +2 to +1, then 0, then −1, then −2. (+2/+1) lies 0.96 eV above the valence-band top and 3.59 eV below the conduction-band bottom. (+1/0) lies 1.83 eV above the valence-band top and 2.72 eV below the conduction-band bottom. (0/−1) lies 2.45 eV above the valence-band top and 2.10 eV below the conduction-band bottom. (−1/−2) lies 3.96 eV above the valence-band top and 0.59 eV below the conduction-band bottom.", "Counting from the valence-band top, the study from r²SCAN's energies, in HSE06's gap of 4.53 eV on r²SCAN's structure, has (+2/+1) at 1.03 eV; (+1/0) at 1.64 eV; (0/−1) at 2.61 eV; (−1/−2) at 4.00 eV.", "At a charge of +2, it has 4 N at 1.47 to 1.75 Å, where Al had 4 N at 1.88 to 1.93 Å. At a charge of +1, with one unpaired electron and 60% of the atoms' spin on one N, it has 3 N at 1.40 to 1.48 Å, where Al had 4 N at 1.88 to 1.93 Å, and lies 0.6 Å off the site. At a charge of 0, it has 2 N at 1.32 to 1.38 Å, where Al had 4 N at 1.88 to 1.93 Å, and lies 0.6 Å off the site. At a charge of −1, with one unpaired electron and 70% of the atoms' spin on one N, it has 2 N at 1.43 Å, where Al had 4 N at 1.88 to 1.93 Å, and lies 1.0 Å off the site. At a charge of −2, it has 2 N at 1.50 to 1.53 Å, where Al had 4 N at 1.88 to 1.93 Å, and lies 1.0 Å off the site.", "The defect's own relaxation in HSE06 gained 0.01 eV at +2, 0.04 eV at +1, 0.11 eV at 0, 0.03 eV at −1 and 0.01 eV at −2.", "At a charge of −1 the defect can capture a hole from the valence-band top, which frees 2.45 eV. The atoms then move, by 2.9 amu^½ Å in mass-weighted distance, and give 1.02 eV to phonons, so the emission peaks at 1.43 eV. Of that relaxation, 0.22 eV is the correction for the cell's size, mostly for the ions' polarisation beyond it. The motion and its forces are only those within the cell. By the forces that set off that motion, the phonons' mean energy is 78 meV, and so the Huang–Rhys factor is 13. That makes the band 0.66 eV wide at half its height in the cold, and 0.70 eV at 300 K. The two states' parabolas cross 0.50 eV up, which is the classical barrier to capture without light. Any error in HSE06's gap passes into these energies. Stiff modes rule the phonons' mean energy, so the Huang–Rhys factor is a lower bound. In our one test, HSE06 put the emission of C in GaN 0.6 eV too low.", "The levels on the other sites are only for information, and are from r²SCAN's energies in the first supercell, counted from HSE06's valence-band top. On Al4 it costs 0.09 eV more in mid-gap, and has (+2/+1) at 0.68 eV; (+1/0) at 1.84 eV; (0/−1) at 2.50 eV; (−1/−2) at 4.13 eV; (−2/−4) at 4.34 eV. On Al1 it costs 0.62 eV more in mid-gap, and has (+2/+1) at 0.51 eV; (+1/0) at 1.77 eV; (0/−1) at 2.49 eV; (−1/−2) at 3.09 eV; (−2/−3) at 3.95 eV; (−3/−4) at 4.51 eV.", "The study in r²SCAN has these doubts, which the hybrid hasn't tested. A separate search, for the crystal's doping limits, found this defect lower in the first supercell, with a formation energy at the valence-band top of 3.15 eV at a charge of +3, 3.67 eV at +2, 4.68 eV at +1, 15.97 eV at −3 and 20.92 eV at −4, though perhaps on another site. So a stable charge or a level may be missing or wrong here.", "HSE06 often makes so wide a gap too narrow, by a few tenths of an eV or, in the widest, by over 2 eV, so levels may lie further from one edge or both than is given, and one just inside the true gap may be missed."]}, "run_times": {"this_property": ["Our DFT code, r²SCAN single point (16 atoms, 63 k-points): 10 s on 4 vCPUs (AMD EPYC).", "Our DFT code, HSE06 single point (16 atoms, 32 k-points): 27 s on 16 vCPUs (AMD EPYC).", "Our DFT code, r²SCAN single point with band energies (16 atoms, 108 k-points, bands at 4 k-points): 10 s on 4 vCPUs (AMD EPYC).", "Our DFT code, r²SCAN DFPT Γ-point phonons, permittivity and Born charges with their ground state (16 atoms, 63 k-points, 63-point k-mesh for the density and further k-points of its own for the field's response): 34 s on 16 vCPUs (Intel Xeon).", "pydefect, finite-size charge corrections, 95 runs: 2 to 3 s each on 4 vCPUs, summing to 4.0 min.", "Its runs, timed or not, include those on the perfect crystal, and the semilocal search for the defect's structures."]}}